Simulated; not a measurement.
{"formula": "Mo2Co3Si", "space_group": "P6_3/mmc", "property": "magnetic moments under pressure", "method": {"name": "r²SCAN, from cells of slightly less and more volume with the shape and atoms relaxed, at 0 K", "program": "dft", "known_error": "In our tests of r²SCAN on three strongly magnetic metals, the net moment's fall with pressure was within 12% of the measured one in two of them, but three times too small in YFe₂, and in 29 crystals whose d ln m/d ln V was 1 or more, another meta-GGA found no magnetic order in half, and typically differed by a factor of two in the rest."}, "notes": ["The remaining notes are on the crystal's structure and ground state.", "r²SCAN puts the magnetic metals Cr, Fe and Co too low in energy beside many of their compounds, so one that has been made can seem unstable, most of all where that element is among its competing phases."], "caution": "Some of these results are doubtful; see the notes after them.", "structure": {"cell": {"a": 4.729, "c": 7.378}, "sites": [["Mo", "4f", "1/3", "2/3", 0.0656], ["Co", "6h", 0.829, 0.658, 0.25], ["Si", "2a", 0, 0, 0]], "relaxed_in": "r²SCAN", "starting_structure": "a calculated one from the Materials Project"}, "values": {"log_moment_slope_with_log_volume": null, "hydrostatic_bulk_modulus_GPa": 193}, "ground_state": {"method": "r²SCAN", "program": "dft", "energy_above_hull_meV_per_atom": 34, "magnetic_order": "ferrimagnetic", "kind_of_order_is_decided_in_this_method": false}, "notes_on_the_results": {"notes": ["With 2% less and more volume (steps of 0.02 in ln V), and the shape and atoms relaxed, in the same magnetic order, the pressure changes by +3.69 and −4.05 GPa, which is a bulk modulus of 193 GPa. Each 1% of volume changes a by 0.32% and c by 0.36%.", "The integral of the spin density's size, which is 0.43 μB per atom, changes by −76.26% when squeezed and by +29.71% when stretched, but some spins turn over, so no slope is given.", "Its elastic constants didn't settle whether the structure is mechanically stable, and these results are for it with its symmetry kept.", "The remaining notes are on the crystal's structure and ground state.", "The magnetic order is undecided, since the lowest states are too close to rank with confidence. DFT often gives a metal weak moments that the real one lacks, so this one's may not be real.", "In its magnetic order, a distortion strains the crystal by up to 0.5%, which is averaged out in the structure that is given."]}, "run_times": {"this_property": ["r²SCAN relaxation in a fixed cell, 11 runs (12 atoms, 648 k-points, spin-polarised): from 37 s to 4.8 min (both of those: 3 steps) on 16 vCPUs, summing to 26 min."]}}